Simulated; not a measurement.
{"formula": "RaSnF4", "space_group": "P4/nmm", "property": "spin–orbit splittings at the band edges", "method": {"name": "r²SCAN with spin–orbit coupling", "program": "dft", "known_error": "In our tests on 11 semiconductors with no atom heavier than tellurium, r²SCAN's split-off energies were typically 5% under the measured ones (in Carrier and Wei, arXiv:cond-mat/0403409), while its gaps are usually too narrow, and its spin splittings have had only one test against measurement (Sakano et al., arXiv:1205.3005)."}, "notes": ["The bands, and so the gap, were made self-consistent with spin–orbit coupling, with no atom moved.", "The crystal has an inversion, which with time reversal keeps every level twofold, so no band's spins are split.", "Coordinates of k are in the reciprocal axes of the conventional cell.", "The remaining notes are on the crystal's structure and ground state.", "Nearly all the compounds of Ra from which the hull is built are copies of like elements' compounds, so a missing competing phase is likelier than usual.", "The gap of a halide in r²SCAN+rVV10 is typically 25 to 35% too narrow, by our tests."], "structure": {"origin_choice": 2, "cell": {"a": 4.352, "c": 11.095}, "sites": [["Ra", "2c", 0.25, 0.25, 0.1425], ["Sn", "2c", 0.25, 0.25, 0.6157], ["F", "2a", 0.75, 0.25, 0], ["F", "2c", 0.25, 0.25, 0.803], ["F", "4f", 0.75, 0.25, 0.3264]], "relaxed_in": "r²SCAN+rVV10", "starting_structure": "a guess, made by putting other elements into another crystal's structure, with its cell estimated from like compounds, by learned potentials and a fit to DFT's volumes"}, "values": {"r²SCAN_gap_without_the_coupling_eV": 3.88, "r²SCAN_gap_with_the_coupling_eV": 3.86, "valence_top_at": "near k = (0.3, 0.3, 0.5)", "conduction_bottom_at": "near k = (0.49, 0.49, 0)", "valence_spin_splitting_meV": 0, "valence_spin_splitting_coefficient_α_eV_Å": 0, "conduction_spin_splitting_meV": 0, "conduction_spin_splitting_coefficient_α_eV_Å": 0}, "ground_state": {"method": "r²SCAN+rVV10", "program": "dft", "energy_above_hull_meV_per_atom": 0, "magnetic_order": "none"}, "notes_on_the_results": {"notes": ["Without the coupling, neither edge is a threefold level that lies clear of the other bands, so no split-off energy is given."]}, "run_times": {"this_property": ["r²SCAN single point, 2 runs (12 atoms): 10 s (50 k-points) and 21 s (196 k-points) on 4 vCPUs (Intel Xeon).", "r²SCAN single point with band energies, 4 runs (12 atoms, 50 k-points): from 9 s (bands at 4 k-points) to 19 s (bands at 20 k-points) on 4 vCPUs (Intel Xeon), summing to 56 s.", "r²SCAN+SOC single point with band energies (12 atoms, 50 k-points, with a search for the band edges over many further k-points): 2.9 min on 16 vCPUs (Intel Xeon).", "Together these used 51 vCPU-minutes."]}}